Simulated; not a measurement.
{"material": "amorphous Si₇₁Al₂₉ oxynitride with 31% N", "family": "silicate glasses and oxynitrides", "design": {"base": "Si", "second": "Al", "second_percent": 29, "third": null, "third_percent": 0, "fourth": null, "fourth_percent": 0, "nitrogen": 31}, "nominal_atomic_percent": {"Al": 11.13, "N": 19.1, "O": 42.52, "Si": 27.24}, "method": "One cell of this glass, which learned potentials quenched from the melt and DFT then relaxed. One cell's values scatter about the glass's. Springs kept the hot anions from pairing. So fast a quench leaves more disorder than a real glass has, and the composition may really crystallise or unmix. VASP then calculated the cells in r²SCAN+rVV10 at one k-point, without spin. A cell counts as relaxed if no force is over 0.15 eV/Å. A learned potential proposes how the ions follow a strain or a field, and directions in which it slides are pinned. That can leave one cell's modulus a fifth too high. The moduli are Voigt's averages, an upper bound. Neighbours are counted within 1.32 times the cation's usual distance to its three nearest anions, and their means are over the cations. The mean bond length averages each kind of bond's median. The formation energy is from the elements' crystals and molecules, whose runs had their own cutoff and k-meshes, with no correction. The electrons' responses are plain r²SCAN's. The spectrum is of independent electrons on a finer mesh, with the empty bands raised by HSE06's shift. Tauc's line is fitted where α is 30,000 to 200,000 per cm, and no gap is given where it ends well below the cells' lowest transitions. The index is at 633 nm, from ε∞ in a finite field, with that spectrum's dispersion.", "check_against_measurements": {"summary": "Against measurements on dense films and bulk glasses of oxides and oxynitrides, this method's mean error, and its root-mean-square error in a change, were: density 1% low and 5% (45 cases); Young's modulus 18% low and 21% (29 cases); index 1% high and 3% (34 cases); dielectric constant κ 3% low and 37% (76 cases); Tauc gap 13% low and 23% (31 cases, and 1 with no value). Over amorphous materials of all sorts, they were 1% high and 2% for 50 bond lengths, and 1% high and 13% for 53 coordination numbers. No formation energy or thermal conductivity was compared.", "properties": {"density": {"bar": "met", "least_change_taken_as_resolved": "12%"}, "Young's modulus": {"bar": "missed, with an error in a change of 21% (23% among films), against a bar of 11% and 64% for predicting no change", "least_change_taken_as_resolved": "26%"}, "refractive index": {"bar": "missed, with an error in a change of 4.1% among films, against a bar of 3.5% and 19% for predicting no change", "least_change_taken_as_resolved": "7%"}, "dielectric constant κ": {"bar": "missed, with an error in a change of 37% (45% among films), against a bar of 15% and 90% for predicting no change", "least_change_taken_as_resolved": "45%"}, "Tauc gap": {"bar": "missed, with an error in a change of 23%, against a bar of 9% and 39% for predicting no change", "least_change_taken_as_resolved": "26%"}, "mean bond length": {"bar": "missed, with an error in a change of 2.7% among films, against a bar of 2% and 22% for predicting no change", "least_change_taken_as_resolved": "4%"}, "mean coordination number": {"bar": "missed, with an error in a change of 13% (15% among films), against a bar of 10% and 69% for predicting no change", "least_change_taken_as_resolved": "17%"}}}, "atoms_in_the_cell": {"Al": 11, "N": 19, "O": 42, "Si": 27}, "density_g_per_cm3": 2.782, "youngs_modulus_gpa": 131.262, "mean_coordination": 4.158, "mean_bond_length_angstrom": 1.73, "formation_energy_ev_per_atom": -2.335, "static_dielectric_constant": 9.287, "refractive_index": 1.71, "tauc_gap_ev": 5.783, "bulk_modulus_gpa": 89.893, "shear_modulus_gpa": 52.228, "electronic_dielectric_constant": 2.872, "hse06_gap_between_levels_at_gamma_ev": 5.041, "failures": [], "structure_from_the_learned_potential": {"cubic_cell_side_angstrom": 10.61, "positions_angstrom": {"Al": [[1.207, 1.344, 2.376], [3.07, 10.221, 2.66], [9.959, 0.361, 5.997], [0.837, 7.27, 8.733], [0.257, 6.633, 1.078], [7.647, 7.689, 0.039], [1.922, 1.712, 9.837], [10.194, 6.664, 4.046], [2.922, 7.122, 10.419], [7.322, 2.591, 0.54], [5.558, 9.009, 8.579]], "N": [[8.333, 6.504, 3.462], [8.185, 2.516, 4.268], [8.88, 4.953, 6.117], [7.388, 4.144, 1.737], [10.12, 2.249, 6.222], [7.132, 3.163, 6.387], [5.37, 2.935, 3.889], [4.582, 4.658, 1.733], [6.709, 7.688, 9.112], [2.022, 10.357, 9.688], [6.497, 5.084, 7.88], [3.074, 6.093, 3.472], [0.494, 2.237, 8.887], [10.432, 2.445, 2.735], [1.222, 10.011, 2.163], [8.865, 3.914, 8.644], [1.041, 7.951, 10.49], [1.897, 8.194, 7.523], [6.464, 2.623, 9.446]], "O": [[3.972, 8.533, 9.706], [7.215, 8.601, 4.978], [4.849, 5.89, 9.96], [8.299, 0.829, 2.104], [1.82, 3.941, 2.288], [2.411, 6.241, 8.871], [2.832, 3.73, 4.66], [6.435, 0.592, 5.034], [0.576, 10.483, 7.13], [5.62, 7.301, 3.397], [4.166, 7.251, 1.375], [9.035, 6.645, 0.67], [2.924, 5.92, 6.19], [2.251, 2.373, 6.993], [10.016, 10.226, 0.18], [5.848, 2.148, 1.395], [9.983, 6.499, 8.283], [3.869, 10.259, 1.157], [6.736, 6.565, 1.145], [6.43, 6.046, 5.348], [8.431, 10.386, 6.504], [10.009, 0.329, 4.163], [0.734, 5.52, 4.725], [8.863, 2.061, 10.578], [5.049, 0.079, 9.438], [10.474, 8.391, 4.667], [4.84, 1.949, 7.543], [1.441, 1.863, 0.811], [3.616, 2.137, 9.792], [0.482, 7.456, 2.602], [10.062, 5.163, 2.235], [7.566, 9.375, 0.463], [3.216, 10.527, 7.372], [9.243, 9.125, 2.394], [3.882, 1.318, 5.294], [2.097, 5.895, 0.873], [0.615, 4.415, 7.352], [3.518, 8.854, 3.574], [5.931, 9.651, 7.053], [2.873, 1.396, 3.135], [4.626, 7.146, 7.665], [10.57, 4.026, 0.201]], "Si": [[3.008, 6.905, 7.45], [6.61, 2.185, 4.888], [5.038, 1.798, 9.151], [4.053, 7.433, 3.111], [2.314, 5.316, 4.812], [6.99, 7.175, 4.259], [0.249, 3.751, 1.795], [5.766, 6.401, 8.641], [5.817, 3.508, 2.266], [3.512, 1.402, 6.828], [7.205, 3.541, 8.269], [3.701, 10.061, 10.225], [8.292, 5.642, 1.96], [0.904, 9.635, 0.341], [9.75, 5.05, 7.626], [9.861, 2.974, 9.742], [7.143, 5.014, 6.302], [8.863, 3.207, 5.697], [1.828, 9.831, 7.832], [0.047, 9.011, 3.177], [8.743, 10.116, 1.233], [5.246, 6.007, 0.936], [3.711, 2.457, 4.178], [9.187, 1.52, 3.317], [0.708, 2.77, 7.317], [2.91, 5.096, 2.074], [7.022, 9.926, 5.923]]}}, "structure_relaxed_by_dft": {"cubic_cell_side_angstrom": 10.597, "positions_angstrom": {"Al": [[1.203, 1.341, 2.378], [3.074, 10.205, 2.671], [9.949, 0.374, 5.986], [0.831, 7.265, 8.717], [0.262, 6.604, 1.066], [7.642, 7.677, 0.023], [1.918, 1.718, 9.831], [10.178, 6.646, 4.029], [2.94, 7.095, 10.388], [7.327, 2.572, 0.558], [5.557, 8.992, 8.573]], "N": [[8.322, 6.5, 3.453], [8.167, 2.504, 4.265], [8.856, 4.947, 6.109], [7.379, 4.136, 1.739], [10.124, 2.257, 6.196], [7.117, 3.154, 6.383], [5.36, 2.935, 3.889], [4.58, 4.657, 1.729], [6.71, 7.665, 9.083], [2.016, 10.344, 9.677], [6.464, 5.059, 7.878], [3.07, 6.087, 3.471], [0.496, 2.242, 8.872], [10.42, 2.447, 2.745], [1.223, 9.995, 2.162], [8.855, 3.917, 8.635], [1.044, 7.942, 10.471], [1.892, 8.186, 7.499], [6.474, 2.6, 9.449]], "O": [[3.971, 8.524, 9.692], [7.213, 8.587, 4.982], [4.813, 5.913, 9.952], [8.282, 0.835, 2.095], [1.821, 3.941, 2.293], [2.397, 6.227, 8.852], [2.822, 3.719, 4.657], [6.42, 0.585, 5.018], [0.583, 10.481, 7.108], [5.619, 7.293, 3.383], [4.144, 7.249, 1.385], [9.026, 6.626, 0.656], [2.917, 5.902, 6.182], [2.26, 2.373, 6.983], [10.003, 10.21, 0.175], [5.842, 2.138, 1.4], [9.958, 6.5, 8.276], [3.864, 10.234, 1.164], [6.731, 6.559, 1.133], [6.418, 6.04, 5.346], [8.418, 10.395, 6.498], [9.999, 0.323, 4.154], [0.724, 5.503, 4.709], [8.873, 2.069, 10.583], [5.055, 0.076, 9.436], [10.459, 8.373, 4.66], [4.847, 1.951, 7.539], [1.429, 1.874, 0.815], [3.611, 2.119, 9.779], [0.47, 7.444, 2.584], [10.051, 5.159, 2.236], [7.546, 9.366, 0.45], [3.223, 10.514, 7.377], [9.227, 9.117, 2.382], [3.873, 1.305, 5.287], [2.093, 5.888, 0.866], [0.613, 4.419, 7.338], [3.517, 8.85, 3.606], [5.918, 9.645, 7.05], [2.865, 1.392, 3.134], [4.614, 7.14, 7.65], [10.569, 4.043, 0.198]], "Si": [[2.997, 6.893, 7.434], [6.595, 2.18, 4.884], [5.043, 1.789, 9.149], [4.048, 7.429, 3.122], [2.305, 5.304, 4.803], [6.984, 7.167, 4.256], [0.256, 3.744, 1.792], [5.751, 6.39, 8.625], [5.809, 3.506, 2.265], [3.519, 1.4, 6.826], [7.199, 3.527, 8.272], [3.696, 10.053, 10.215], [8.284, 5.632, 1.957], [0.903, 9.615, 0.343], [9.732, 5.052, 7.609], [9.857, 2.984, 9.729], [7.122, 5.001, 6.303], [8.85, 3.204, 5.688], [1.828, 9.818, 7.813], [0.042, 8.998, 3.169], [8.721, 10.106, 1.221], [5.235, 6.012, 0.941], [3.705, 2.45, 4.177], [9.172, 1.521, 3.311], [0.716, 2.774, 7.304], [2.91, 5.094, 2.069], [7.011, 9.916, 5.919]]}}, "run_times": ["melt and quench on the learned potential PET-MAD-S 1.6 (with VASP's single points, to correct its pressure), 6 runs (99 atoms): 6,253 to 10,341 s each on 4 vCPUs (AMD EPYC).", "r²SCAN+rVV10 relaxation in VASP, 6 runs (99 atoms): 274 to 391 s each on 16 vCPUs (AMD EPYC).", "r²SCAN response to a field in VASP, 4 runs (99 atoms): 786 to 1,030 s each on 16 vCPUs (AMD EPYC).", "r²SCAN+rVV10 force constants in VASP, 4 runs (99 atoms): 491 to 570 s each on 16 vCPUs (AMD EPYC).", "r²SCAN+rVV10 elastic constants in VASP, 6 runs (99 atoms): 644 to 953 s each on 16 vCPUs (AMD EPYC, Intel Xeon).", "HSE06 levels in VASP, 4 runs (99 atoms): 134 to 165 s each on 16 vCPUs (AMD EPYC, Intel Xeon).", "r²SCAN optical spectrum in VASP, 4 runs (99 atoms): 348 to 427 s each on 16 vCPUs (AMD EPYC, Intel Xeon)."]}